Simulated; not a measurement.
{"formula": "Co2NiGa3", "space_group": "P-3m1", "property": "relaxed structure and formation energy", "method": {"name": "r²SCAN", "program": "dft", "known_error": "On magnetic metals in our tests, it missed measured formation enthalpies by 0.08 eV per atom and volumes by 2% on average. Its competing phases and elements may have used any of our builds. Put on one zero, their energies agreed within 0.13 meV per atom in nine of ten, but about one magnetic run in fifty ended in another state."}, "notes": ["A learned potential took the relaxation's first steps, and DFT finished it. No distortion of lower symmetry was looked for, except any that an order of spins or orbitals brings, so the crystal may be unstable against one.", "The hull is built from a list of measured and predicted phases of these elements, in the same method. Most of those were relaxed by a learned potential and then loosely by DFT, which in a few left the potential's cell as it was.", "In our tests the cohesive energies of 22 transition metals missed by 0.4 eV per atom on average, and a compound carries its elements' errors in proportion.", "The states at the Fermi level are averaged over about 0.1 eV.", "A label such as Co1 counts that element's sites, in the structure's order.", "The formation energy is relative to ferromagnetic fcc Co (lower in r²SCAN than its usual form), ferromagnetic fcc Ni and α-Ga.", "r²SCAN puts the magnetic metals Cr, Fe and Co too low in energy beside many of their compounds, so one that has been made can seem unstable, most of all where that element is among its competing phases. In our tests, the formation energies of CoSb, Co₂P, Zr₂Co, HfCo₂, FeGe, FeSi and Cr₃Si lay about 0.1 to 0.2 eV per atom above measured ones, but those of Pt's alloys with Cr or Fe (CrPt₃, FePt, FePt₃ and Fe₃Pt) lay about as far below.", "r²SCAN can give a metal moments that are too large, or that the real one lacks, and can choose the wrong order."], "caution": "Some of these results are doubtful; see the notes after them.", "values": {"formation_energy_eV_per_atom": -0.249, "energy_above_hull_meV_per_atom": 23, "cohesive_energy_eV_per_atom": 4.02, "band_gap_eV": 0.0, "states_at_fermi_level_per_eV_per_atom": 0.26, "unenhanced_sommerfeld_coefficient_mJ_per_K2_per_mol_of_atoms": 0.62, "density_g_per_cm3": 8.98, "volume_Å3_per_atom": 11.89, "magnetic_order": "antiferromagnetic", "kind_of_order_is_decided_in_this_method": false, "net_moment_μB_per_formula_unit": 0.0, "dimensions_of_bonding": 3, "is_polar": false, "nearest_neighbours_Å": {"Co–Ga": 2.46, "Ni–Ga": 2.48}, "neighbours": {"Co1": "8 Ga (2 at 2.46 and 6 at 2.48 Å) and 6 Co at 2.89 Å", "Co2": "8 Ga (6 at 2.49 and 2 at 2.52 Å) and 6 Ni at 2.87 Å", "Co3": "8 Ga (4 at 2.47, 1 at 2.49 and 3 at 2.50 Å), 3 Ni at 2.87 Å and 3 Co at 2.89 Å", "Ni": "8 Ga at 2.48 to 2.53 Å and 6 Co at 2.87 Å", "Ga1": "5 Co (1 at 2.46, 3 at 2.47 and 1 at 2.52 Å), 3 Ni at 2.50 Å and 6 Ga (3 at 2.87 and 3 at 2.89 Å)", "Ga2": "4 Co (1 at 2.47 and 3 at 2.49 Å), 4 Ni (3 at 2.48 and 1 at 2.49 Å) and 6 Ga (3 at 2.88 and 3 at 2.89 Å)", "Ga3": "7 Co (3 at 2.48, 1 at 2.49 and 3 at 2.50 Å), 1 Ni at 2.53 Å and 6 Ga (3 at 2.85 and 3 at 2.87 Å)"}, "lowest_mixture_of_other_formulas": [{"formula": "CoGa", "space_group": "Pm-3m", "share_of_atoms": 0.5, "formation_energy_eV_per_atom": -0.189, "structure_is_from": "the Materials Project"}, {"formula": "Ni2Ga3", "space_group": "P-3m1", "share_of_atoms": 0.417, "formation_energy_eV_per_atom": -0.426, "structure_is_from": "the Materials Project"}, {"formula": "Co", "share_of_atoms": 0.083}], "energy_above_that_mixture_meV_per_atom": 23}, "structure": {"cell": {"a": 4.065, "c": 9.974}, "sites": [["Co", "1a", 0, 0, 0], ["Co", "1b", 0, 0, 0.5], ["Co", "2d", "1/3", "2/3", 0.1684], ["Ni", "2d", "1/3", "2/3", 0.6658], ["Ga", "2c", 0, 0, 0.2469], ["Ga", "2d", "1/3", "2/3", 0.416], ["Ga", "2d", "1/3", "2/3", 0.9192]], "relaxed_in": "r²SCAN", "before_relaxation": {"source": "a calculated one from the Alexandria database", "space_group": "P-3m1", "cell": {"a": 4.099, "c": 10.029}, "sites": [["Co", "1a", 0, 0, 0], ["Co", "1b", 0, 0, 0.5], ["Co", "2d", "1/3", "2/3", 0.1664], ["Ni", "2d", "1/3", "2/3", 0.6672], ["Ga", "2c", 0, 0, 0.2479], ["Ga", "2d", "1/3", "2/3", 0.4165], ["Ga", "2d", "1/3", "2/3", 0.9183]]}}, "notes_on_the_results": {"notes": ["Another structure of this formula, one from Alexandria in space group P4/mmm, lies 3 meV per atom above the crystal, which counts as a tie, and has nearly the same volume.", "The magnetic order is undecided, since the lowest states are too close to rank with confidence.", "In its magnetic order, a distortion strains the crystal by up to 0.9%, which is averaged out in the structure that is given.", "Its electrons could fill whole bands, but these overlap the next by at least 1.48 eV."]}, "run_times": {"relaxation_and_ground_state": ["The learned potential PET-OMat, first guess at the structure, which DFT may not use (12 atoms): 11 s on 4 vCPUs (AMD EPYC).", "r²SCAN single point, 8 runs (12 atoms): from 10 s (243 k-points, light settings) to 80 s (243 k-points, spin-polarised, light settings) on 4 vCPUs (Intel Xeon), summing to 3.6 min.", "r²SCAN single point, 11 runs (spin-polarised): from 8 s (12 atoms, 576 k-points) to 2.5 min (24 atoms, 288 k-points) on 16 vCPUs, summing to 6.5 min.", "r²SCAN relaxation, 3 runs (spin-polarised, 5 steps): from 14 s (12 atoms, 243 k-points) to 42 s (24 atoms, 144 k-points) on 16 vCPUs, summing to 84 s.", "r²SCAN single point (12 atoms, 243 k-points, spin-polarised, light settings): 5.8 min on 4 vCPUs (Intel Xeon).", "r²SCAN single point with band energies (24 atoms, 288 k-points, bands at 226 k-points, spin-polarised): 80 s on 16 vCPUs (AMD EPYC).", "Together these used 3.1 vCPU-hours."]}}